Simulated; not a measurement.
{"formula": "Cd7ZnTe8", "space_group": "F-43m", "property": "point defect", "of": {"defect": "Cd vacancy", "site": ["Cd", "4a", 0, 0, 0]}, "method": {"name": "HSE06 supercell at one k-point, with the atoms held where r²SCAN+rVV10 left them after a search in PBEsol, and corrected for its size", "program": "VASP 6.6.1, with our DFT code for the band gap and the permittivities, and pydefect 0.10.1 for the correction", "known_error": "This sort of defect wasn't checked systematically, but donors' levels deeper than 0.1 eV were 0.3 eV from measured ones on average, and anion vacancies' 0.5 eV."}, "notes": ["Only the nearest neighbours are listed, so longer bonds may be left out.", "The remaining notes are on the crystal's structure and ground state.", "Without spin–orbit coupling, a narrow gap in r²SCAN+rVV10 of a compound of Sb, Te, Hg or Tl can be too wide as well as too narrow.", "With spin–orbit coupling a gap in r²SCAN+rVV10 is usually too narrow, so it needn't be nearer the real one than the gap without."], "caution": "Some of these results are doubtful; see the notes after them.", "values": {"host_band_gap_eV": 1.61, "stable_charges": null, "transition_levels": [{"charges": "+2/0", "above_valence_band_eV": null, "below_conduction_band_eV": null}, {"charges": "0/-2", "above_valence_band_eV": null, "below_conduction_band_eV": null}]}, "structure": {"cell": {"a": 12.924}, "sites": [["Cd", "4a", 0, 0, 0], ["Cd", "24g", 0.0015, 0.25, 0.25], ["Zn", "4b", 0.5, 0.5, 0.5], ["Te", "16e", 0.3804, 0.3804, 0.3804], ["Te", "16e", 0.8749, 0.8749, 0.8749]], "relaxed_in": "r²SCAN+rVV10", "starting_structure": "an ordered model of a disordered alloy, made by putting other elements into a structure from the Materials Project or the Crystallography Open Database and relaxing it with the learned potential PET-OMat"}, "ground_state": {"method": "r²SCAN+rVV10", "program": "our DFT code", "energy_above_hull_meV_per_atom": 7, "magnetic_order": "none"}, "notes_on_the_results": {"notes": ["Charges from +2 to −2 were calculated, in a supercell of 64 atoms whose images lie 12.9 Å apart. There, at one mean-value k-point, away from Γ, VASP relaxed 20 defect structures with PBEsol, and then, with r²SCAN+rVV10, the best at each charge that the defect held. A relaxation stops, often at its first step in the second functional, once it is predicted to gain under 4 meV more in the first or 8 meV in the second, and that gain is counted. One that runs out of steps may have up to 50 meV left. The size correction (after Kumagai and Oba) uses a static permittivity of 10.5. Of two sites it is on the one that is lowest at a charge of −2, by 0.04 eV in PBEsol. Its other charges were started only there, and on another site its levels may differ.", "VASP then ran HSE06 on three of the defect's structures and on the perfect cell, with the atoms held. Those are the states that were stable in r²SCAN or might become so, and the hybrid hasn't tested any other charge. The valence-band top is the perfect cell's highest level, moved by r²SCAN's step from its k-point to the true top, and the gap of 1.6 eV is HSE06's by our DFT code. These values leave out spin–orbit coupling, which narrows the ground state's gap by 0.26 eV.", "As the Fermi level rises through the gap, the defect's charge seems to go from +2 to 0, then −2. (+2/0) isn't settled, and came out 0.20 eV above the valence-band top and 1.41 eV below the conduction-band bottom. It takes more than one electron at once, and there the charge +1 lies at most 0.20 eV higher (which is what a free hole adds to the charge of 0), so the size of any negative U isn't known. (0/−2) isn't settled: at a charge of −1, no state was found that holds its hole, but with a calculated band mass of 0.63 free-electron masses that would be bound too tightly for a hydrogen-like model. Whatever that state's energy, the charges 0 and −2 cross 0.49 eV above the valence-band top and 1.11 eV below the conduction-band bottom. The charge of 0 may not be stable at all, since the state at a charge of −1 may lie lower.", "Counting from the valence-band top, the study from r²SCAN+rVV10's energies, in the same gap, has (+2/0) at 0.08 eV; (0/−2) unsettled at 0.38 eV.", "At a charge of −2, its 4 nearest Te (at first 2.80 Å away) move about 0.35 Å inwards. At a charge of 0, one Te atom nearby moves 1.1 Å towards the site, and then has 1 Te at 2.84 Å and 2 Cd at 2.87 Å, while one other Te atom moves 0.7 Å towards the site. At a charge of +2, one Te atom nearby moves 2.1 Å towards the site, and then has 2 Te at 2.79 Å and 1 Cd at 3.17 Å.", "At a charge of 0 or above, the vacancy's holes can bond the anions around it in many ways. So further starting structures brought those anions together, or moved one towards the empty site. The most promising new structures, if any, were also relaxed in r²SCAN+rVV10, and count where it finds them clearly lower. A still lower one isn't ruled out. That near the valence-band top, and at so high a charge, (+2/0) may not lie in the gap at all, given the error of the correction for the cell's size.", "The remaining notes are on the crystal's structure and ground state.", "The ground state's band edges weren't searched for again with spin–orbit coupling, so its gap with that may be too wide."]}, "run_times": {"this_property": ["Our DFT code, r²SCAN single point, 2 runs (16 atoms): 9 s (16 k-points) and 15 s (4×4×4 k-mesh) on 4 vCPUs (AMD EPYC).", "Our DFT code, r²SCAN single point with band energies, 3 runs (16 atoms): from 8 s (16 k-points, bands at 2 k-points) to 26 s (16 k-points, bands at 22 k-points) on 4 vCPUs (AMD EPYC), summing to 53 s.", "Our DFT code, HSE06 single point (16 atoms, 3×3×3 k-mesh): 67 s on 16 vCPUs (AMD EPYC).", "Our DFT code, r²SCAN DFPT Γ-point phonons, permittivity and Born charges with their ground state (16 atoms, 4×4×4 k-mesh, further k-points of its own for the field's response): 3.0 min on 16 vCPUs (AMD EPYC).", "pydefect, finite-size charge corrections, 19 runs: 2 to 4 s each on 4 vCPUs, summing to 43 s.", "Its runs, timed or not, include those on the perfect crystal, and the semilocal search for the defect's structures."]}}